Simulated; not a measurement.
{"material": "amorphous Si₉₅B₅ oxynitride with 58% N", "family": "silicate glasses and oxynitrides", "design": {"base": "Si", "second": "B", "second_percent": 5, "third": null, "third_percent": 0, "fourth": null, "fourth_percent": 0, "nitrogen": 58}, "nominal_atomic_percent": {"B": 1.98, "N": 35.08, "O": 25.41, "Si": 37.53}, "method": "One cell of this glass, which learned potentials quenched from the melt and DFT then relaxed. One cell's values scatter about the glass's. Springs kept the hot anions from pairing. So fast a quench leaves more disorder than a real glass has, and the composition may really crystallise or unmix. VASP then calculated the cells in r²SCAN+rVV10 at one k-point, without spin. A cell counts as relaxed if no force is over 0.15 eV/Å. A learned potential proposes how the ions follow a strain or a field, and directions in which it slides are pinned. That can leave one cell's modulus a fifth too high. The moduli are Voigt's averages, an upper bound. Neighbours are counted within 1.32 times the cation's usual distance to its three nearest anions, and their means are over the cations. The mean bond length averages each kind of bond's median. The formation energy is from the elements' crystals and molecules, whose runs had their own cutoff and k-meshes, with no correction. The electrons' responses are plain r²SCAN's. The spectrum is of independent electrons on a finer mesh, with the empty bands raised by HSE06's shift. Tauc's line is fitted where α is 30,000 to 200,000 per cm, and no gap is given where it ends well below the cells' lowest transitions. The index is at 633 nm, from ε∞ in a finite field, with that spectrum's dispersion.", "check_against_measurements": {"summary": "Against measurements on dense films and bulk glasses of oxides and oxynitrides, this method's mean error, and its root-mean-square error in a change, were: density 1% low and 5% (45 cases); Young's modulus 18% low and 21% (29 cases); index 1% high and 3% (34 cases); dielectric constant κ 3% low and 37% (76 cases); Tauc gap 13% low and 23% (31 cases, and 1 with no value). Over amorphous materials of all sorts, they were 1% high and 2% for 50 bond lengths, and 1% high and 13% for 53 coordination numbers. No formation energy or thermal conductivity was compared.", "properties": {"density": {"bar": "met", "least_change_taken_as_resolved": "12%"}, "Young's modulus": {"bar": "missed, with an error in a change of 21% (23% among films), against a bar of 11% and 64% for predicting no change", "least_change_taken_as_resolved": "26%"}, "refractive index": {"bar": "missed, with an error in a change of 4.1% among films, against a bar of 3.5% and 19% for predicting no change", "least_change_taken_as_resolved": "7%"}, "dielectric constant κ": {"bar": "missed, with an error in a change of 37% (45% among films), against a bar of 15% and 90% for predicting no change", "least_change_taken_as_resolved": "57%"}, "Tauc gap": {"bar": "missed, with an error in a change of 23%, against a bar of 9% and 39% for predicting no change", "least_change_taken_as_resolved": "26%"}, "mean bond length": {"bar": "missed, with an error in a change of 2.7% among films, against a bar of 2% and 22% for predicting no change", "least_change_taken_as_resolved": "4%"}, "mean coordination number": {"bar": "missed, with an error in a change of 13% (15% among films), against a bar of 10% and 69% for predicting no change", "least_change_taken_as_resolved": "17%"}}}, "atoms_in_the_cell": {"B": 2, "N": 34, "O": 24, "Si": 36}, "density_g_per_cm3": 2.87, "youngs_modulus_gpa": 192.913, "mean_coordination": 3.921, "mean_bond_length_angstrom": 1.687, "formation_energy_ev_per_atom": -1.773, "static_dielectric_constant": 6.559, "refractive_index": 1.834, "tauc_gap_ev": 5.039, "bulk_modulus_gpa": 122.942, "shear_modulus_gpa": 77.883, "electronic_dielectric_constant": 3.289, "hse06_gap_between_levels_at_gamma_ev": 3.362, "failures": [], "structure_from_the_learned_potential": {"cubic_cell_side_angstrom": 10.325, "positions_angstrom": {"B": [[2.165, 9.521, 7.948], [9.088, 9.61, 10.03]], "N": [[1.639, 6.405, 2.115], [9.712, 8.061, 2.241], [6.968, 4.135, 1.094], [9.181, 0.161, 0.85], [3.078, 3.223, 9.073], [4.401, 2.204, 7.013], [5.02, 5.067, 7.337], [5.805, 1.003, 4.911], [7.978, 9.865, 3.535], [8.24, 4.344, 3.645], [9.476, 4.004, 5.961], [3.613, 8.165, 1.097], [9.427, 2.714, 1.814], [9.844, 6.819, 7.955], [6.929, 6.772, 0.835], [3.84, 0.231, 2.883], [5.577, 3.246, 9.294], [9.733, 9.936, 8.8], [1.203, 8.553, 7.504], [6.684, 7.371, 7.982], [1.486, 7.917, 4.522], [1.705, 7.008, 9.768], [0.771, 3.363, 3.853], [3.336, 9.136, 8.692], [5.931, 10.15, 7.514], [0.367, 4.293, 8.489], [7.736, 4.89, 8.612], [2.81, 5.292, 4.703], [8.398, 8.362, 10.08], [3.866, 7.512, 3.477], [1.865, 0.645, 7.812], [9.635, 5.896, 0.303], [9.859, 1.955, 7.241], [3.402, 2.5, 3.897]], "O": [[8.439, 1.728, 4.846], [1.705, 1.835, 1.807], [5.95, 5.382, 3.24], [2.286, 5.871, 7.45], [5.74, 8.991, 9.893], [5.865, 8.862, 2.686], [7.105, 2.351, 6.914], [3.843, 7.368, 6.185], [8.179, 2.41, 9.778], [4.128, 2.584, 1.313], [7.1, 5.604, 5.843], [4.202, 6.779, 8.995], [4.486, 0.878, 9.758], [0.061, 0.531, 3.192], [0.476, 1.977, 9.766], [7.677, 7.114, 3.782], [1.472, 4.364, 0.574], [6.339, 8.564, 5.377], [10.125, 5.974, 4.069], [4.36, 5.603, 1.355], [1.888, 2.973, 6.358], [8.49, 8.955, 6.746], [6.988, 2.019, 2.709], [3.18, 0.483, 5.6]], "Si": [[9.352, 9.779, 2.488], [4.872, 9.909, 8.888], [9.772, 8.562, 7.683], [0.609, 7.189, 3.322], [0.368, 3.451, 6.988], [9.324, 1.798, 0.419], [2.386, 3.788, 4.417], [1.237, 6.931, 8.108], [5.993, 5.503, 1.598], [4.311, 2.434, 10.073], [4.506, 3.608, 8.012], [0.403, 2.087, 2.774], [8.59, 2.492, 6.245], [8.709, 7.213, 0.999], [5.847, 1.318, 6.615], [4.248, 8.907, 2.528], [6.675, 5.709, 7.423], [2.893, 7.002, 4.816], [3.219, 1.758, 2.353], [9.367, 5.475, 8.912], [4.156, 1.003, 4.397], [9.811, 4.442, 4.331], [3.335, 6.71, 2.075], [7.875, 3.347, 2.321], [3.232, 7.827, 9.825], [0.292, 0.965, 8.339], [7.222, 5.613, 4.216], [7.128, 3.69, 9.761], [7.261, 1.037, 3.964], [3.865, 6.345, 7.434], [6.81, 7.796, 9.744], [6.937, 8.547, 3.854], [1.467, 3.513, 9.562], [1.017, 5.956, 0.628], [2.808, 1.576, 6.752], [6.853, 8.745, 6.898]]}}, "structure_relaxed_by_dft": {"cubic_cell_side_angstrom": 10.308, "positions_angstrom": {"B": [[2.159, 9.491, 7.921], [9.068, 9.592, 10.017]], "N": [[1.64, 6.421, 2.124], [9.702, 8.054, 2.243], [6.95, 4.111, 1.086], [9.179, 0.154, 0.856], [3.067, 3.212, 9.058], [4.386, 2.19, 6.994], [5.016, 5.051, 7.302], [5.798, 0.997, 4.904], [7.988, 9.833, 3.56], [8.219, 4.315, 3.642], [9.468, 4.008, 5.953], [3.619, 8.146, 1.086], [9.422, 2.725, 1.792], [9.818, 6.798, 7.946], [6.904, 6.744, 0.833], [3.833, 0.237, 2.867], [5.559, 3.25, 9.274], [9.713, 9.912, 8.789], [1.194, 8.525, 7.492], [6.663, 7.352, 7.969], [1.467, 7.919, 4.563], [1.703, 6.987, 9.749], [0.78, 3.378, 3.833], [3.331, 9.122, 8.669], [5.925, 10.134, 7.507], [0.369, 4.302, 8.493], [7.716, 4.873, 8.599], [2.815, 5.312, 4.708], [8.376, 8.349, 10.078], [3.888, 7.506, 3.468], [1.851, 0.632, 7.781], [9.615, 5.885, 0.319], [9.829, 1.971, 7.259], [3.398, 2.507, 3.884]], "O": [[8.433, 1.727, 4.856], [1.713, 1.844, 1.785], [5.924, 5.331, 3.235], [2.283, 5.842, 7.427], [5.731, 8.979, 9.882], [5.872, 8.889, 2.667], [7.084, 2.363, 6.908], [3.835, 7.377, 6.184], [8.161, 2.386, 9.754], [4.142, 2.596, 1.318], [7.099, 5.602, 5.827], [4.195, 6.753, 8.969], [4.481, 0.877, 9.759], [0.069, 0.549, 3.189], [0.48, 1.97, 9.753], [7.64, 7.085, 3.736], [1.463, 4.352, 0.6], [6.319, 8.536, 5.359], [10.087, 5.969, 4.029], [4.339, 5.575, 1.345], [1.882, 2.967, 6.378], [8.464, 8.932, 6.733], [6.997, 1.983, 2.694], [3.168, 0.476, 5.574]], "Si": [[9.346, 9.762, 2.495], [4.86, 9.896, 8.876], [9.751, 8.538, 7.665], [0.621, 7.207, 3.352], [0.37, 3.459, 6.991], [9.31, 1.788, 0.415], [2.398, 3.82, 4.367], [1.231, 6.902, 8.086], [5.971, 5.474, 1.593], [4.306, 2.437, 10.059], [4.491, 3.599, 7.984], [0.411, 2.098, 2.76], [8.579, 2.503, 6.249], [8.693, 7.202, 1.014], [5.835, 1.317, 6.607], [4.252, 8.895, 2.507], [6.667, 5.696, 7.407], [2.884, 7.04, 4.804], [3.223, 1.761, 2.341], [9.342, 5.462, 8.918], [4.152, 1.006, 4.383], [9.792, 4.446, 4.322], [3.337, 6.699, 2.079], [7.861, 3.327, 2.309], [3.231, 7.808, 9.799], [0.287, 0.955, 8.323], [7.199, 5.587, 4.2], [7.114, 3.669, 9.737], [7.26, 1.021, 3.971], [3.863, 6.322, 7.403], [6.792, 7.776, 9.734], [6.926, 8.53, 3.841], [1.467, 3.517, 9.561], [1.017, 5.956, 0.645], [2.794, 1.565, 6.731], [6.826, 8.722, 6.884]]}}, "run_times": ["melt and quench on the learned potential PET-MAD-S 1.6 (with VASP's single points, to correct its pressure), 6 runs (96 to 104 atoms): 7,238 to 11,504 s each on 4 vCPUs (AMD EPYC).", "r²SCAN+rVV10 relaxation in VASP, 6 runs (96 to 104 atoms): 246 to 3,283 s each on 16 vCPUs (AMD EPYC).", "r²SCAN response to a field in VASP, 3 runs (96 to 101 atoms): 1,043 to 1,639 s each on 16 vCPUs (AMD EPYC).", "r²SCAN+rVV10 force constants in VASP, 3 runs (96 to 101 atoms): 333 to 798 s each on 16 vCPUs (AMD EPYC, Intel Xeon).", "r²SCAN+rVV10 elastic constants in VASP, 6 runs (96 to 104 atoms): 488 to 3,379 s each on 16 vCPUs (AMD EPYC, Intel Xeon).", "HSE06 levels in VASP, 4 runs (96 to 104 atoms): 106 to 2,250 s each on 16 vCPUs (AMD EPYC).", "r²SCAN optical spectrum in VASP, 4 runs (96 to 104 atoms): 477 to 1,410 s each on 16 vCPUs (AMD EPYC).", "r²SCAN response to a field in VASP, with no result: 643 s on 16 vCPUs (AMD EPYC)."]}